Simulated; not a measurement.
{"formula": "Fe14CoIr", "space_group": "Cmmm", "property": "magnetic ground state among collinear orders", "method": {"name": "r²SCAN", "program": "dft", "known_error": "On metals of V to Ni other than oxides and halides in our tests, it told rightly whether a magnet has a net moment or is an antiferromagnet in 82 of 96, made strong magnets' net moments 14% too large on average, and gave moments to 13 of 22 that have no magnetic order. Its competing phases and elements may have used any of our builds. Put on one zero, their energies agreed within 0.13 meV per atom in nine of ten, but about one magnetic run in fifty ended in another state."}, "notes": ["The moments are spins alone, and a site's is that within a sphere whose radius is about 0.4 of its atom's shortest bond.", "A label such as Fe1 counts that element's sites, in the structure's order.", "The values with spin–orbit coupling rest on a further run, with no atom moved and the spins started along c. All the others leave it out.", "Moments that are too large can reverse the polarisation's sign, as they do in iron.", "r²SCAN puts the magnetic metals Cr, Fe and Co too low in energy beside many of their compounds, so one that has been made can seem unstable, most of all where that element is among its competing phases.", "In our tests r²SCAN made most magnetic metals' net moments too large, a few by over half. A weak moment can be several times too large, and even a large one may not be real.", "The magnetic orders were compared without spin–orbit coupling, which is strong on Ir, and can change which is lowest."], "caution": "Some of these results are doubtful; see the notes after them.", "structure": {"cell": {"a": 5.758, "b": 8.167, "c": 8.123}, "sites": [["Fe", "2a", 0, 0, 0], ["Fe", "2b", 0.5, 0, 0], ["Fe", "4e", 0.25, 0.25, 0], ["Fe", "4f", 0.25, 0.25, 0.5], ["Fe", "8n", 0, 0.2484, 0.2472], ["Fe", "8o", 0.2563, 0, 0.2476], ["Co", "2c", 0.5, 0, 0.5], ["Ir", "2d", 0, 0, 0.5]], "relaxed_in": "r²SCAN", "starting_structure": "a calculated one from the Alexandria database"}, "values": {"magnetic_order": "ferromagnetic", "kind_of_order_is_decided_in_this_method": true, "net_moment_μB_per_formula_unit": 40.27, "magnetisation_T": 2.46, "site_moments_μB": {"Fe1": 2.84, "Fe2": 2.75, "Fe3": 2.82, "Fe4": 2.95, "Fe5": 2.79, "Fe6": 2.88, "Co": 1.95, "Ir": 0.71}, "spin_polarisation_at_fermi_level_percent": -56, "with_spin_orbit": {"sizes_of_spin_moments_μB": {"Fe": {"from": 2.77, "to": 2.93}, "Co": 1.96, "Ir": 0.67}, "net_spin_moment_μB_per_formula_unit": 40.24}, "without_it_on_the_same_k_points": {"sizes_of_spin_moments_μB": {"Fe": {"from": 2.77, "to": 2.94}, "Co": 1.96, "Ir": 0.69}, "net_spin_moment_μB_per_formula_unit": 40.33}, "list_of_orders": [{"order": "parallel spins", "energy_meV_per_magnetic_atom": 0}, {"order": "spins opposed in none of the Fe2–Fe6 pairs at 2.45 Å, none of the Fe3–Fe5 pairs at 2.47 Å, none of the Co–Fe6 pairs at 2.49 Å, all of the Fe1–Fe3 pairs at 2.50 Å and none of the Co–Fe4 pairs at 2.50 Å", "energy_meV_per_magnetic_atom": 99}, {"order": "spins opposed in none of the Fe2–Fe6 pairs at 2.45 Å, none of the Fe3–Fe5 pairs at 2.47 Å, none of the Co–Fe6 pairs at 2.49 Å, none of the Fe1–Fe3 pairs at 2.50 Å and all of the Co–Fe4 pairs at 2.50 Å", "energy_meV_per_magnetic_atom": 159}, {"order": "spins opposed in all of the Fe2–Fe6 pairs at 2.45 Å, none of the Fe3–Fe5 pairs at 2.47 Å, none of the Co–Fe6 pairs at 2.49 Å, all of the Fe1–Fe3 pairs at 2.50 Å and none of the Co–Fe4 pairs at 2.50 Å", "energy_meV_per_magnetic_atom": 191}]}, "ground_state": {"method": "r²SCAN", "program": "dft", "energy_above_hull_meV_per_atom": 6}, "notes_on_the_results": {"notes": ["By their coarse meshes of k-points, the list's energies can be several meV off.", "The polarisation is averaged over about 0.1 eV, and is negative since it favours the minority spin.", "This is the lowest state found from 42 collinear starts. The list's distances and energies, per Fe or Co atom, are from rougher runs with fewer k-points, on the structure relaxed from parallel spins. With the two compared states relaxed and with the full k-points, the best other state lies 98 meV per Fe or Co atom higher. The list leaves out further states, from +177 up."]}}